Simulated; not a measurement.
{"defect": "Cl in place of O", "place": "2.3 Å from the electrode's outer plane at interface 1", "stack": "orthorhombic Hf₀.₅Zr₀.₅O₂ between W(001) electrodes", "series": ["Cl in place of O, in a stack of orthorhombic Hf₀.₅Zr₀.₅O₂ between W(001) electrodes, by its depth", "Impurities in place of O at interface 1, in a stack of orthorhombic Hf₀.₅Zr₀.₅O₂ between W(001) electrodes, by the element", "Cl in place of O at the interface, for orthorhombic Hf₀.₅Zr₀.₅O₂ between electrodes, by the electrode"], "model": "The clean cell has 258 atoms and an area of 133 Å², with sides of 11.4 and 11.7 Å. It repeats the electrode and the oxide with no vacuum, so it's a shorted capacitor with two interfaces, whose outer planes of metal are 18.3 Å apart. The electrode is 6 atomic planes of bcc W(001). It's strained by +3.0% and −1.2% in the plane, to fit the oxide, which has r²SCAN's lattice. The oxide has its exact formula, with no further oxygen for the electrode. Its interior is polarised across the layers, from interface 2 towards interface 1, and its planes of Hf and Zr alternate. From interface 1 to 2, its planes of 10 cations have 10, 20, 20, 20, 20, 18 and 12 O atoms before, between and after them. At interface 2 the electrode has drawn O outwards, so that the oxide's outer layers there are rebuilt and have O vacancies of their own. The learned potential PET-MAD annealed its faces from 2200 K, with springs that kept the electrode whole and the layers from mixing. r²SCAN took the lowest of 3 such stacks, tried 14 local disturbances on it (none of the last round lowered it by over 0.06 eV), and relaxed its atoms and period. It is one model, and a real interface has many structures.", "method": "Plane-wave PAW DFT, with waves that fade out about a cutoff of 510 eV and end at 561, a shifted 2×2×1 k-mesh and 0.2 eV of Gaussian smearing, extrapolated to none. The meta-GGA r²SCAN relaxed all the atoms. The screened hybrid HSE06, the meta-GGA LAK and the GGA PBEsol are single points on its structures. Each functional's last run had a search for lower electronic states, and a free spin unless a note says otherwise. A hybrid gives the oxide the widest gap of these, and is the least suited to the metal. The learned potential PET-MAD relaxed 15 starts at this site. r²SCAN relaxed 3 of the resulting forms. Before r²SCAN's lowest form was chosen, another learned potential relaxed 64 distortions of the best so far, and r²SCAN relaxed 3 of the new forms that it gave. The lattice is the clean stack's. Every formation energy includes r²SCAN's step to a 4×4×1 mesh, which is +0.01 eV. The oxide's band edges are its bulk's in the same functional, lined up by the potential at its inner atoms. The cell is neutral, so any charge on the defect comes from the electrodes, whose Fermi level sets it. Every value is for this cell's 7.5 × 10¹³ defects per cm², with no correction to a lone defect. Inside the oxide that density favours smaller charges, lowers a positive defect's levels and raises a negative one's. No value has vibrations or temperature.", "known_errors": "Against 10 measured barriers for electrons, in stacks with stoichiometric interfaces, HSE06 was 1.34 eV off on average (42% of their size), mostly too low. That failed our check, as it did no better between like cases than predicting no change. Against 8 measured barriers for electrons, in stacks with oxidised interfaces, HSE06 was 0.80 eV off on average (25% of their size), mostly too low. That failed our check, as it did no better between like cases than predicting no change. A defect's shift of the barrier had the measured sign in 9 of 9 cases in HSE06, as a median over sites, though 7 of those medians were under 0.1 eV. No formation energy or size of a shift was checked. Where this model's barriers differ from a real gate's, a defect inside the oxide can take another charge there, and its energy differs by about its charge times that. In r²SCAN, doubling the cell's area (at one k-point) lowered the formation energies of charged defects inside the oxide by 0.07 to 0.21 eV in HfO₂ (four cases, averaging 3.5% of their mean size) and by 0.4 to 0.5 eV in SiO₂ (three, 23%). It moved two in amorphous Al₂O₃ by −0.1 and +0.7 eV, the second of which had rebuilt the small cell's glass, and two at an interface by up to 0.06 eV. A harder search, from other random starts, agreed within 0.02 eV in 22 of 23 sampled cases, and lowered one O vacancy in a glass by 1.4 eV (23%). Both used only PET-MAD. Further starts from another learned potential lowered 5 of 50 cases by over 0.1 eV, by a median of 0.4 eV (19%) and up to 4.8, and the method says whether this case had those. No search annealed, so a lower form can still be missed, above all in a glass.", "notes": ["In r²SCAN the bonding also changed over 5 Å from the defect (W68–W72), which is particular to this model, and the bands' shifts include that dipole.", "In PBEsol the oxide's inner atoms hold a little charge at the Fermi level, in the tails of the electrode's states or in states of their own."], "conventions": "A formation energy exchanges atoms with Cl₂ molecules and O₂ molecules. Edges and peaks count from the Fermi level, and the near atoms' places from the defect, with z rising through the oxide from interface 1 to 2. The barrier runs from the Fermi level to the oxide's conduction edge. The bands' shift fades towards a far electrode because the two are shorted. The barrier's shift follows that of the bands back to the nearer interface, and a positive one raises the electrode's effective work function. A peak is one in the density of Kohn–Sham states on the oxide's atoms near the defect, between −5 and +2.8 eV, and isn't a charge transition level. An orbital of both spins that lay wholly on those atoms would count as two states.", "the_site_in_the_clean_stack_in_r²SCAN": [{"atom": "O82", "bonds_angstrom": ["W 2.03", "Hf 2.07", "Hf 2.15"], "bader_charge": -1.34}], "formation_energy_eV": {"HSE06": 3.18, "LAK": 3.47, "r²SCAN": 3.14, "PBEsol": 2.81}, "electron_barrier_of_the_clean_interface_eV": {"HSE06": 1.09, "LAK": 0.78, "r²SCAN": 0.76, "PBEsol": 0.59}, "shift_of_that_barrier_eV": {"HSE06": 0.19, "LAK": 0.18, "r²SCAN": 0.18, "PBEsol": 0.16}, "agreement_of_the_functionals": {"formation_energy": "the same sign in all, with a spread of 0.66 eV, or 21% of its mean size", "shift_of_the_barrier": "the same sign in all, with a spread of 0.03 eV, or 17% of its mean size"}, "relaxed_structure": {"r²SCAN": {"bonds_angstrom": {"Cl259": {"W75": 2.45, "Hf92": 2.54, "Hf93": 2.58}}, "new_bonds_between_host_atoms_angstrom": {"W60–Hf92": 3.44, "W68–W72": 3.3, "W71–Hf92": 2.82, "Hf92–Hf94": 3.44, "O111–Hf152": 2.54}, "broken_bonds_angstrom": {"Hf92–O99": 3.59, "Hf92–O111": 3.68}, "largest_move_of_a_host_atom_angstrom": {"within 5 Å": 1.19, "beyond": 0.41}, "near_atoms_angstrom": {"Cl259": [0.0, 0.0, 0.0], "W75": [0.48, 0.26, -2.38], "Hf92": [0.3, 2.5, -0.36], "Hf93": [0.68, -2.47, 0.3], "O111": [-0.05, 0.58, 2.77], "O99": [-2.34, 0.85, 1.42], "O102": [2.13, -1.44, 1.43], "O81": [-1.27, -2.72, -0.42], "O112": [-0.47, -2.29, 2.11], "O114": [1.71, 2.25, 1.49], "Zr122": [-1.63, -0.73, 2.72], "Zr123": [1.91, 0.34, 2.75], "O103": [-0.74, 3.3, 1.46], "W69": [-1.35, -2.49, -2.42], "O101": [-3.08, -1.7, 1.47], "W76": [-2.29, 2.1, -2.25], "O83": [-1.4, 3.49, -0.9]}}}, "other_minima_without_the_electronic_search": {"r²SCAN": [{"eV_higher": 0.3, "bonded_to": "two Hf and one W"}, {"eV_higher": 0.43, "bonded_to": "two Hf and two W"}, {"eV_higher": 0.58, "bonded_to": "two Hf and two W"}]}, "electrons": {"HSE06": {"oxide_edges_nearest_the_defect_in_the_clean_stack_eV": {"valence": -4.46, "conduction": 1.1}, "those_edges_as_the_layer_of_defects_shifts_them_eV": {"valence": -4.31, "conduction": 1.25}, "peaks_that_it_adds_in_that_gap": [{"eV": -4.01, "state": "filled", "states_on_the_near_atoms": 1.0, "mostly_on": ["O111", "Cl259"]}, {"eV": 1.03, "state": "empty", "states_on_the_near_atoms": 0.5, "mostly_on": ["Hf92", "Cl259", "O103"]}], "bader_electrons_gained_by_the_electrode": 0.3, "bader_charges": {"Cl259": -0.78, "W75": -0.04, "Hf92": 1.77, "Hf93": 2.58}, "their_changes_from_the_clean_stack": {"W75": -0.27, "Hf92": -0.68, "Hf93": -0.06}, "spin_on_the_near_atoms_muB": 0.0, "shift_of_the_oxide's_bands_eV_by_distance_from_that_interface": {"4 Å": 0.13, "7 Å": 0.14, "9 Å": 0.14, "12 Å": 0.12, "14 Å": 0.09}}, "LAK": {"oxide_edges_nearest_the_defect_in_the_clean_stack_eV": {"valence": -3.78, "conduction": 0.79}, "those_edges_as_the_layer_of_defects_shifts_them_eV": {"valence": -3.65, "conduction": 0.93}, "peaks_that_it_adds_in_that_gap": [{"eV": -3.28, "state": "filled", "states_on_the_near_atoms": 1.0, "mostly_on": ["O111"]}, {"eV": -0.79, "state": "filled", "states_on_the_near_atoms": 0.4, "mostly_on": ["Hf92", "Cl259"]}, {"eV": 0.86, "state": "empty", "states_on_the_near_atoms": 0.5, "mostly_on": ["Hf92", "Cl259", "Zr123", "Hf93"]}], "bader_electrons_gained_by_the_electrode": 0.34, "bader_charges": {"Cl259": -0.8, "W75": -0.04, "Hf92": 1.81, "Hf93": 2.58}, "their_changes_from_the_clean_stack": {"W75": -0.27, "Hf92": -0.65, "Hf93": -0.06}, "spin_on_the_near_atoms_muB": 0.1, "shift_of_the_oxide's_bands_eV_by_distance_from_that_interface": {"4 Å": 0.13, "7 Å": 0.13, "9 Å": 0.13, "12 Å": 0.11, "14 Å": 0.08}}, "r²SCAN": {"oxide_edges_nearest_the_defect_in_the_clean_stack_eV": {"valence": -3.68, "conduction": 0.77}, "those_edges_as_the_layer_of_defects_shifts_them_eV": {"valence": -3.55, "conduction": 0.91}, "peaks_that_it_adds_in_that_gap": [{"eV": -3.18, "state": "filled", "states_on_the_near_atoms": 1.0, "mostly_on": ["O111", "Cl259"]}, {"eV": -0.71, "state": "filled", "states_on_the_near_atoms": 0.4, "mostly_on": ["Hf92", "Cl259"]}, {"eV": 0.8, "state": "empty", "states_on_the_near_atoms": 0.4, "mostly_on": ["Hf92", "Cl259", "Zr123", "Hf93"]}], "bader_electrons_gained_by_the_electrode": 0.28, "bader_charges": {"Cl259": -0.78, "W75": -0.03, "Hf92": 1.72, "Hf93": 2.53}, "their_changes_from_the_clean_stack": {"W75": -0.26, "Hf92": -0.68, "Hf93": -0.06}, "spin_on_the_near_atoms_muB": 0.0, "shift_of_the_oxide's_bands_eV_by_distance_from_that_interface": {"4 Å": 0.12, "7 Å": 0.13, "9 Å": 0.13, "12 Å": 0.11, "14 Å": 0.08}}, "PBEsol": {"oxide_edges_nearest_the_defect_in_the_clean_stack_eV": {"valence": -3.27, "conduction": 0.6}, "those_edges_as_the_layer_of_defects_shifts_them_eV": {"valence": -3.15, "conduction": 0.72}, "peaks_that_it_adds_in_that_gap": [{"eV": -2.87, "state": "filled", "states_on_the_near_atoms": 1.0, "mostly_on": ["O111", "Cl259"]}, {"eV": 0.59, "state": "empty", "states_on_the_near_atoms": 0.4, "mostly_on": ["Hf92", "Cl259", "Hf93", "Zr123"]}], "bader_electrons_gained_by_the_electrode": 0.25, "bader_charges": {"Cl259": -0.74, "W75": 0.0, "Hf92": 1.62, "Hf93": 2.4}, "their_changes_from_the_clean_stack": {"W75": -0.24, "Hf92": -0.67, "Hf93": -0.06}, "spin_on_the_near_atoms_muB": 0.0, "shift_of_the_oxide's_bands_eV_by_distance_from_that_interface": {"4 Å": 0.11, "7 Å": 0.11, "9 Å": 0.12, "12 Å": 0.1, "14 Å": 0.07}}}, "run_times": ["search of the defect's forms with the learned potential PET-MAD (258 atoms): 177 s on 16 vCPUs (Intel Xeon).", "relaxation with r²SCAN, 8 runs (258 atoms): 137 to 1,193 s each on 16 vCPUs (AMD EPYC, AMD EPYC 9755, Intel Xeon 6975P-C).", "single point with r²SCAN, 4 runs (258 atoms): 420 to 2,191 s each on 32 vCPUs (AMD EPYC, AMD EPYC 9755, Intel Xeon).", "relaxations with a learned potential, and not DFT (258 atoms): 8 s on one shared H100.", "single point with HSE06, 2 runs (258 atoms): 244 to 307 s each on one H100.", "single point with LAK, 2 runs (258 atoms): 1,555 to 5,217 s each on 32 vCPUs (AMD EPYC, Intel Xeon).", "single point with PBEsol, 2 runs (258 atoms): 585 to 696 s each on 32 vCPUs (AMD EPYC)."]}